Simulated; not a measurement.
{"formula": "Ta4FeP", "space_group": "P4/mcc", "property": "orbital make-up of the electronic states", "method": {"name": "r²SCAN, with Löwdin's projections of the states", "program": "our DFT code", "known_error": "In our tests on 61 crystals, our DFT code and VASP agreed within 0.05 eV on a centre and 1 point on a share nine times in ten, but another choice of orbitals often changes a share by 10 to 60% of itself, and typically moves a centre by 0.1 eV, or by 0.3 for an early metal's d and 0.7 for a metal's p."}, "notes": ["Our DFT code projects the states on free atoms' orbitals, made orthogonal by Löwdin's method, and our own script averages over energy, so counts and shares are approximate.", "A shell's centre is the mean energy of the middle 80% of its filled states, over all its element's atoms, and its marks are the means around their 10% and 90% points. Its count includes its share of the bonds, so a formally empty shell has one too.", "Energies are from the Fermi level, and states are counted down to −12 eV, or −17 for Ta 5d and P 3p. A shell may have gaps between its marks, so its centre is a mean and needn't be a level. Weight in a distant band can pull a mark far out, and the centre too.", "Densities of states are of both spins, and are converged to about 5%, except beside narrow peaks and in dips. Those at the Fermi level are averaged over about 0.1 eV, so beside a steep edge they take in its tail.", "The rest of the states lies in shells that aren't named, such as most elements' outer s, or in no orbital, as between the atoms. Most metals' empty p shells aren't projected on, so their neighbours' counts and shares take in part of that weight.", "These states are calculated without spin–orbit coupling, which would split Ta 5d.", "The remaining notes are on the crystal's structure and ground state.", "A real form can lie above another if it is made at high pressure or temperature. DFT can also misrank two forms, as r²SCAN puts rutile above anatase, and hcp Co above bcc.", "r²SCAN puts the magnetic metals Cr, Fe and Co too low in energy beside many of their compounds, so one that has been made can seem unstable, most of all where that element is among its competing phases.", "r²SCAN can give a metal moments that are too large, or that the real one lacks, and can choose the wrong order."], "caution": "The crystal's structure or ground state is in some doubt; see the notes after the results.", "structure": {"cell": {"a": 6.153, "c": 4.949}, "sites": [["Ta", "8m", 0.159, 0.3335, 0], ["Fe", "2a", 0, 0, 0.25], ["P", "2c", 0.5, 0.5, 0.25]], "relaxed_in": "r²SCAN", "starting_structure": "a calculated one from the Materials Project"}, "values": {"filled_shells": {"Ta 5d": {"electrons_per_atom": 4.1, "centre_eV": -2.39, "lower_mark_eV": -5.3, "upper_mark_eV": -0.5}, "Fe 3d": {"electrons_per_atom": 6.8, "centre_eV": -2.44, "lower_mark_eV": -4.0, "upper_mark_eV": -0.8}, "P 3p": {"electrons_per_atom": 3.5, "centre_eV": -5.59, "lower_mark_eV": -9.0, "upper_mark_eV": -2.4}}, "states_at_the_fermi_level_per_eV_per_atom": 0.46, "mean_states_per_eV_per_atom_in_ranges_from_the_fermi_level": {"−1.5 to 0 eV": 0.89, "−0.3 to 0 eV": 0.75, "0 to 0.3 eV": 0.54, "0 to 1.5 eV": 0.63}, "shares_at_the_fermi_level_percent": {"Ta 5d": 69, "Fe 3d": 20, "P 3p": 2, "the rest": 9}, "states_at_the_fermi_level_per_eV_per_atom_of_its_element": {"Ta 5d": 0.48, "Fe 3d": 0.54, "P 3p": 0.048}}, "ground_state": {"method": "r²SCAN", "program": "our DFT code", "energy_above_hull_meV_per_atom": 148, "magnetic_order": "antiferromagnetic", "kind_of_order_is_decided_in_this_method": false}, "notes_on_the_results": {"notes": ["Within 1.5 eV of the Fermi level the density of states, per eV and atom and averaged over about 0.1 eV, is highest (1.07) at the lower end of that range. Within 1.5 eV of the Fermi level it is lowest (0.40) at +1.15 eV.", "The remaining notes are on the crystal's structure and ground state.", "The crystal lies 148 meV per atom above another structure of this formula, one from our own calculations in space group P4/nbm.", "The magnetic order is undecided, since the lowest states are too close to rank with confidence."]}, "run_times": {"this_property": ["Our DFT code, r²SCAN single point with density of states (24 atoms, 112 k-points, 832-point k-mesh for the density of states, spin-polarised): 66 s on 16 vCPUs (AMD EPYC)."]}}